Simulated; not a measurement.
{"subject": "2H-WS₂ with Te on 1% of the S sites (3.7×10²⁰ cm⁻³)", "series": ["Dopants on 1% of the S sites of 2H-WS₂ (3.7×10²⁰ cm⁻³)", "Te on S in 2H-WS₂"], "host": {"name": "2H-WS₂", "space_group": "P6_3/mmc", "conventional_vectors_ang": {"a": [3.17, 0.0, 0.0], "b": [-1.585, 2.746, 0.0], "c": [0.0, 0.0, 12.494]}, "about": "Its lattice was relaxed beforehand in our DFT code, with r²SCAN+rVV10. It's the bulk layered crystal, and not a monolayer. Where the cell has several layers, only one holds a dopant.", "conduction_edge_at": "0.53 of the way from Γ to K", "valence_edge_at": "Γ"}, "cell": {"about": "One neutral dopant in a periodic cell with the undoped lattice, so the dopants form an ordered array, all of them substitutional, with no pairs, clusters or compensating defects. It doesn't show whether so much can be dissolved, or how much of it would be active in a real sample. In particular, one neutral dopant can't form a negative DX centre by taking another's electron.", "formula": "W50S99Te", "nearest_dopants_apart_ang": 12.5, "vectors_ang": [[0.0, 0.0, 12.494], [7.926, 13.729, 0.0], [-7.926, 13.729, 0.0]]}, "structure": {"method": "r²SCAN+rVV10 in VASP 6.6.1 (our patched build), on a k-mesh of 3×3×3, through Γ, with our own optimiser. PBEsol first relaxed 6 starts with no symmetry in a cell of 72 atoms: the dopant on its site, with its neighbours moved out or in, with a bond broken in either of two ways, and shaken. r²SCAN+rVV10 then relaxed the lowest few there, each with the symmetry that it nearly had, and the best once more with no symmetry and a bond stretched. The lowest, and up to three others that might be lower at this concentration, were then relaxed in this cell. A form with less symmetry is taken only if it's lower by about 0.03 eV. In r²SCAN+rVV10, a dopant whose valence differs from the replaced atom's began with a moment, and unless one is given lost it, or was lower without it. A hybrid's own relaxation, which wasn't run, might trap a carrier that this leaves free.", "site": "S site, beside 3 W", "point_group": "3m", "keeps_the_site's_symmetry": true, "dopant's_move_ang": 0.37, "bonds_ang": ["W 2.692", "W 2.692", "W 2.692"], "the_replaced_atom's_bonds_ang": ["W 2.409", "W 2.409", "W 2.409"], "atoms_near_the_dopant_ang": ["Te 0.000 0.000 0.000", "W 1.622 -0.937 1.934", "W -1.622 -0.937 1.934", "W 0.000 1.873 1.934", "S -1.601 2.774 0.377", "S 1.602 -2.774 0.377", "S 1.601 2.774 0.377", "S 3.203 0.000 0.377", "S -1.602 -2.774 0.377", "S -3.203 0.000 0.377", "S 0.000 1.842 -2.785", "S 1.595 -0.921 -2.785", "S -1.595 -0.921 -2.785", "S 0.000 0.000 3.445", "W 3.177 1.834 1.940", "W -3.177 1.834 1.940", "W 0.000 -3.669 1.940"]}, "lattice_strain": {"method": "r²SCAN+rVV10 in VASP 6.6.1 (our patched build): the doped cell's stress, less the undoped cell's and corrected for the plane waves' cutoff and the forces left on its atoms, over the host's stiffness. This is the strain that would free the cell, to first order, averaged over the dopant's orientations. It includes the free carriers' own effect. The bands below are at the undoped lattice, and the gap's further change is the undoped host's under this strain, in r²SCAN+rVV10.", "known_error": "Against measured lattices, for 17 dopants in Si, Ge, diamond, GaAs, GaSb and two oxides, the median error in the strain over the dopants' density was 0.25 Å³, or 9%, with every sign right, which passed our check. In those oxides, Nb's in SrTiO₃ was 1% too large, and Sn's in In₂O₃ 37% too small. It has no layered host.", "mean_linear_strain_percent": 0.197, "by_axis_percent": {"across c": 0.091, "along c": 0.408}, "linear_strain_over_the_dopants'_density_ang3": 5.35, "gap's_further_change_eV": 0.02}, "bands": {"method": "Each method is a self-consistent run in VASP 6.6.1 (our patched build) on the structure above, with a Gaussian smearing of 0.08 eV and no spin–orbit coupling. Our own script unfolds its orbitals by projecting them on the host's Bloch states. A doped cell's band edge is where most of the weight of the host's edge state has gone, so the dopant's own states may lie in the gap beyond it. Where the dopant splits degenerate states, an edge or valley is the mean of those that fold onto one k-point of the cell. Changes are from the same cell with no dopant, and an edge's own shift is against the mean potential at the cores of the host's atoms beyond the dopant's neighbours. A share on an atom is that of the weight within all the atoms' spheres. Carriers count as free where over half of their orbital (or 35%, if that gives a whole number of them) lies on the host's few states nearest the edge, or nearly all on its nearest dozen, and the edge itself holds some. Two filled orbitals that share one such state evenly count as one. The plane waves reach 330 eV, with the PAW files S_GW, Te_GW and W_sv. The array folds host states near the conduction edge onto each other, and the dopant's self-consistent potential mixes them. The scattering potential is the root-mean-square matrix element between those that first become nearly level, about 0.02 eV from the edge and 0.79 Å⁻¹ apart, times the cell's volume. Where a second band is nearly level at the same wavevector, the mean includes the element with it too, which may be zero by symmetry. In the Born approximation the rate of scattering between them goes as its square. It isn't a mobility, and says nothing of scattering between other states. It's left out where the dopant mixes them strongly with further levels.", "known_error": "For 11 isovalent dopants in tetrahedral hosts and In₂O₃, HSE06's change of gap, with the lattice free, always had the measured sign, and a median error of 0.02 eV, or 18% (15 to 34% in the meta-GGAs). It missed our check on the differences between one host's dopants. In our tests on F in ZnO and Al in Si, a cutoff of 620 eV with finer grids moved the meta-GGAs' change of gap, Fermi level and mass by at most 1%. For Al in 54 atoms of Si, a finer k-mesh moved HSE06's by 3%, 1% and under 1%. The array's shape matters. For 147 dopants in two shapes of cell, scaled to one concentration, r²SCAN's change of gap differed by a median of 0.012 eV (28% of it), and for one in ten by over 0.04 eV, or more than its own size.", "r²SCAN, a meta-GGA": {"k_mesh": "3×3×3, through Γ", "spin": "It was run without spin.", "outcome": "It gives no free carriers.", "undoped_gap_eV": 1.149, "gap_change_eV": -0.018, "conduction_edge": {"shift_eV": -0.015, "weight_kept_percent": 98, "on_the_dopant_percent": 0.8}, "valence_edge": {"shift_eV": 0.002, "weight_kept_percent": 100, "on_the_dopant_percent": 0.3}, "gap_between_the_cell's_filled_and_empty_bands_at_the_k_points_run_eV": 1.132, "next_valleys": [{"band": "conduction", "at": "0.25 of the way from K to H", "from_the_edge_when_undoped_eV": 0.169, "change_eV": 0.025}], "conduction_band_at_the_level_that_one_electron_for_each_dopant_would_reach": {"slope_over_the_undoped_band's": 1.02, "with_only_the_seven_nearest_put_down_to_the_array": 1.02, "with_the_array's_own_slowing": 1.02, "weight_kept_percent": 98, "on_the_dopant_percent": 0.9, "mostly_in_its_shell": "p", "on_the_replaced_atom_when_undoped_percent": 0.3}, "scattering_potential_for_electrons_eV_ang3": 2.0}, "TASK, a meta-GGA made for band gaps": {"k_mesh": "3×3×3, through Γ", "spin": "It was run without spin.", "outcome": "It gives no free carriers.", "undoped_gap_eV": 1.374, "gap_change_eV": -0.02, "conduction_edge": {"shift_eV": -0.016, "weight_kept_percent": 98, "on_the_dopant_percent": 0.8}, "valence_edge": {"shift_eV": 0.003, "weight_kept_percent": 100, "on_the_dopant_percent": 0.3}, "gap_between_the_cell's_filled_and_empty_bands_at_the_k_points_run_eV": 1.355, "next_valleys": [{"band": "conduction", "at": "0.25 of the way from K to H", "from_the_edge_when_undoped_eV": 0.022, "change_eV": 0.028}], "conduction_band_at_the_level_that_one_electron_for_each_dopant_would_reach": {"slope_over_the_undoped_band's": 1.02, "with_only_the_seven_nearest_put_down_to_the_array": 1.02, "with_the_array's_own_slowing": 1.02, "weight_kept_percent": 98, "on_the_dopant_percent": 0.8, "mostly_in_its_shell": "p", "on_the_replaced_atom_when_undoped_percent": 0.3}}, "LAK, a meta-GGA made for gaps and bonding": {"k_mesh": "3×3×3, through Γ", "spin": "It was run without spin.", "outcome": "It gives no free carriers.", "undoped_gap_eV": 1.193, "gap_change_eV": -0.016, "conduction_edge": {"shift_eV": -0.013, "weight_kept_percent": 98, "on_the_dopant_percent": 0.8}, "valence_edge": {"shift_eV": 0.003, "weight_kept_percent": 100, "on_the_dopant_percent": 0.4}, "gap_between_the_cell's_filled_and_empty_bands_at_the_k_points_run_eV": 1.177, "next_valleys": [{"band": "conduction", "at": "0.25 of the way from K to H", "from_the_edge_when_undoped_eV": 0.163, "change_eV": 0.025}], "conduction_band_at_the_level_that_one_electron_for_each_dopant_would_reach": {"slope_over_the_undoped_band's": 1.01, "with_only_the_seven_nearest_put_down_to_the_array": 1.01, "with_the_array's_own_slowing": 1.01, "weight_kept_percent": 99, "on_the_dopant_percent": 0.8, "mostly_in_its_shell": "p", "on_the_replaced_atom_when_undoped_percent": 0.3}, "scattering_potential_for_electrons_eV_ang3": 4.0}, "no_result": {"HSE06": "It wasn't run in this cell."}, "agreement": "The methods agree on the number of free carriers. At the undoped lattice the gap narrows in r²SCAN, TASK and LAK."}, "run_times": ["PBEsol relaxation of a doped cell in VASP, 6 runs (72 atoms): 428 to 863 s each on 8 vCPUs (AMD EPYC, Intel Xeon).", "r²SCAN+rVV10 relaxation of a doped cell in VASP, 3 runs (72 to 150 atoms): 1,066 to 2,189 s each on 32 vCPUs (AMD EPYC).", "r²SCAN bands of the doped cell in VASP (150 atoms): 2,611 s on 32 vCPUs (Intel Xeon).", "r²SCAN bands of the undoped cell in VASP (150 atoms): 1,731 s on 32 vCPUs (Intel Xeon).", "TASK bands of the doped cell in VASP (150 atoms): 2,374 s on 32 vCPUs (AMD EPYC).", "TASK bands of the undoped cell in VASP (150 atoms): 4,537 s on 32 vCPUs (AMD EPYC).", "LAK bands of the doped cell in VASP (150 atoms): 2,016 s on 32 vCPUs (Intel Xeon).", "LAK bands of the undoped cell in VASP (150 atoms): 2,653 s on 32 vCPUs (AMD EPYC).", "r²SCAN+rVV10 stress of the doped cell in VASP (150 atoms): 3,126 s on 32 vCPUs (AMD EPYC).", "r²SCAN+rVV10 stress of the undoped cell in VASP (150 atoms): 2,596 s on 32 vCPUs (AMD EPYC)."]}